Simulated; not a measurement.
{"formula": "Na8CmSi6O18", "space_group": "R-3m", "property": "electric field gradients and quadrupole couplings", "method": {"name": "r²SCAN", "program": "dft", "known_error": "In our tests on 74 crystals, none a known magnet or with a U, 83 quadrupole couplings lay typically 10% from the measured ones, but small ones can be far off, and in four salts with nearly degenerate d orbitals Fe's Mössbauer splittings were mostly 1.6 to 3 times too large."}, "notes": ["The gradients are for atoms at rest. Vzz is the tensor's principal value of largest size. A coupling is the size of eQVzz/h, for the isotope's tabulated quadrupole moment Q (Stone, IAEA, INDC(NDS)-0833, 2021). A site's number counts its element's sites in the structure's order.", "Spin–orbit coupling is left out, which can move the gradients at and beside Cm. In our tests it moved some heavy elements' by next to nothing, and Bi's in Bi₂Se₃ by over half.", "The gradients are those of the magnetic state, whose order, uneven filling of the orbitals or slight distortion can give a site a gradient or an asymmetry that the structure's symmetry forbids. Where it makes a site's atoms differ, the largest is given. An NQR line leaves out the hyperfine field of that order, which would split it.", "The remaining notes are on the crystal's structure and ground state.", "Nearly all the compounds of Cm from which the hull is built are copies of like elements' compounds, so a missing competing phase is likelier than usual.", "A partly filled 5f shell has several states in r²SCAN, and a calculation can end in one that is up to 0.1 eV per atom above the lowest, with another gap and another ranking of the magnetic orders.", "The ground state's moments on curium are the spins alone, without the orbital moments that spin–orbit coupling brings. The real moments on curium, and their order, may be quite different, or they may vanish.", "r²SCAN puts the filled 5f levels of curium too high and the empty ones too low, so the real gap may be much wider than r²SCAN's, as it was by 1.5 to 2 eV in our tests of three dioxides.", "The ground state's two gaps alone don't show whether spin–orbit coupling has inverted the bands.", "r²SCAN can choose the wrong magnetic order, or give one to a crystal that really has none."], "caution": "Some of these results are doubtful; see the notes after them.", "values": {"sites": {"Na1": {"Vzz_1e21_V_per_m2": 0.48, "asymmetry": 0.0, "Vzz_axis": "along c", "isotope": "23Na", "quadrupole_coupling_size_MHz": 1.2, "highest_NQR_line_MHz": 0.602}, "Na2": {"Vzz_1e21_V_per_m2": -2.09, "asymmetry": 0.22, "Vzz_axis": "towards a neighbouring O", "isotope": "23Na", "quadrupole_coupling_size_MHz": 5.25, "highest_NQR_line_MHz": 2.65}, "Na3": {"Vzz_1e21_V_per_m2": 0.67, "asymmetry": 0.18, "Vzz_axis": "at 41° to its shortest bond (to O)", "isotope": "23Na", "quadrupole_coupling_size_MHz": 1.68, "highest_NQR_line_MHz": 0.845}, "Cm": {"Vzz_1e21_V_per_m2": null}, "Si": {"Vzz_1e21_V_per_m2": -4.47, "asymmetry": 0.55}, "O1": {"Vzz_1e21_V_per_m2": 8.49, "asymmetry": 0.1, "isotope": "17O", "quadrupole_coupling_size_MHz": 5.26, "highest_NQR_line_MHz": 1.57}, "O2": {"Vzz_1e21_V_per_m2": 3.44, "asymmetry": 0.92, "isotope": "17O", "quadrupole_coupling_size_MHz": 2.13, "highest_NQR_line_MHz": 0.57}, "O3": {"Vzz_1e21_V_per_m2": 3.61, "asymmetry": 0.46, "isotope": "17O", "quadrupole_coupling_size_MHz": 2.24, "highest_NQR_line_MHz": 0.645}}}, "structure": {"cell": {"a": 10.498, "c": 13.254}, "sites": [["Na", "6c", 0, 0, 0.2494], ["Na", "9d", 0.5, 0, 0.5], ["Na", "9e", 0.5, 0, 0], ["Cm", "3a", 0, 0, 0], ["Si", "18h", 0.149, 0.851, 0.5674], ["O", "18g", 0.2505, 0, 0.5], ["O", "18h", 0.0954, 0.9046, 0.1048], ["O", "18h", 0.1127, 0.8873, 0.6759]], "relaxed_in": "r²SCAN", "starting_structure": "a guess, made by putting other elements into another crystal's structure, with its cell estimated from like compounds, by learned potentials and a fit to DFT's volumes"}, "ground_state": {"method": "r²SCAN", "program": "dft", "energy_above_hull_meV_per_atom": 27, "magnetic_order": "ferromagnetic", "kind_of_order_is_decided_in_this_method": false}, "notes_on_the_results": {"notes": ["In 10²¹ V/m², Vzz comes out as −2.37 (asymmetry 0.00) at Cm. That isn't given as a value, since the f shell may be partly filled, and this calculation can't be relied on for which of its orbitals are filled.", "Where the asymmetry is near 1, Vzz's sign and axis say little.", "The remaining notes are on the crystal's structure and ground state.", "The magnetic order is undecided, since the lowest states are too close to rank with confidence. The spins lie 7.5 Å or more apart and hardly couple, so they would be paramagnetic at all but the lowest temperatures.", "The gap depends on the order: in r²SCAN and on the same k-points, another state, with opposed spins and no net moment, has a gap that is 0.09 eV wider."]}, "run_times": {"this_property": ["r²SCAN single point with electric field gradients (33 atoms, 108 k-points, spin-polarised): 49 s on 16 vCPUs (Intel Xeon)."]}}